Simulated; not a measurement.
{"formula": "Nb3Ru2Ir", "space_group": "Cmmm", "property": "Mössbauer parameters", "of": {"nucleus": "193Ir"}, "method": {"name": "r²SCAN", "program": "dft", "known_error": "These runs use's own PAW data, which differ from the ground state's."}, "notes": ["Spin–orbit coupling is left out, which can move the gradients at and beside Ir. In our tests it moved some heavy elements' by next to nothing, and Bi's in Bi₂Se₃ by over half."], "structure": {"cell": {"a": 4.195, "b": 12.605, "c": 7.193}, "sites": [["Nb", "4k", 0, 0, 0.2468], ["Nb", "8n", 0, 0.3339, 0.2428], ["Ru", "2b", 0.5, 0, 0], ["Ru", "2c", 0.5, 0, 0.5], ["Ru", "4i", 0, 0.1664, 0], ["Ir", "4j", 0, 0.1688, 0.5]], "relaxed_in": "r²SCAN", "starting_structure": "a calculated one from the Alexandria database"}, "values": {"sites": {"Ir": {"isomer_shift_mm_per_s": 1.22, "quadrupole_splitting_mm_per_s": 0.85, "Vzz_1e21_V_per_m2": 5.5, "asymmetry": 0.03, "Vzz_axis": "along c"}}}, "ground_state": {"method": "r²SCAN", "program": "dft", "energy_above_hull_meV_per_atom": 107, "magnetic_order": "none"}, "notes_on_the_results": {"notes": ["The parameters are for atoms at rest. Velocities are for the γ ray of 73 keV. The splitting has the sign of eQVzz, for the ground level's tabulated quadrupole moment Q of +751 mb (Stone, IAEA, INDC(NDS)-0833, 2021).", "At Ir, a coarser mesh of k-points changes the quadrupole splitting by 0.13 mm/s.", "By Löwdin's projections in the DFT code, Ir's d orbitals hold 7.91 electrons, and dxy + dx²−y² − (dxz + dyz)/2 − dz² is −0.03, with z along the axis of Vzz. These counts move charge from anions to cations, so they compare only between sites with like neighbours, and to about 0.03 electron. A positive imbalance makes Vzz more positive, but uneven p orbitals, which aren't counted, often outweigh it.", "The isomer shift is against Ir metal, from the density at the nucleus by a straight line that is fitted to the measured shifts of 7 sites. So few sites make the known error itself unsure, and five of them are complex ions, which we calculated in salts of our own choice."]}, "run_times": {"this_property": ["r²SCAN single point with electric field gradients (12 atoms, 900 k-points): 2.6 min on 4 vCPUs (Intel Xeon).", "r²SCAN single point with electric field gradients on a coarser k-mesh as a check (12 atoms, 480 k-points): 53 s on 4 vCPUs (Intel Xeon).", "r²SCAN single point (12 atoms, 480 k-points): 30 s on 16 vCPUs (Intel Xeon).", "Together these used 22 vCPU-minutes."]}}